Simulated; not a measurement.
{"formula": "Mg4SnGe", "space_group": "R-3m", "property": "Mössbauer parameters", "of": {"nucleus": "119Sn"}, "method": {"name": "r²SCAN", "program": "dft", "known_error": "In our tests its isomer shifts missed 27 measured ones by 0.12 mm/s on average, and its splittings were typically a quarter off, and too large for tin(II)."}, "notes": ["The parameters are for atoms at rest. Velocities are for the γ ray of 23.87 keV. The splitting has the sign of eQVzz, for the excited level's tabulated quadrupole moment Q of −132 mb (Stone, IAEA, INDC(NDS)-0833, 2021).", "The isomer shift is against CaSnO₃ or SnO₂, from the density at the nucleus by a straight line that is fitted to the measured shifts of 27 sites. How well it ranks similar crystals hasn't been tested.", "Spin–orbit coupling is left out, which can move the gradients at and beside Sn. In our tests it moved some heavy elements' by next to nothing, and Bi's in Bi₂Se₃ by over half.", "The remaining notes are on the crystal's structure and ground state.", "With spin–orbit coupling a gap in r²SCAN is usually too narrow, so it needn't be nearer the real one than the gap without."], "caution": "The crystal's structure or ground state is in some doubt; see the notes after the results.", "structure": {"cell": {"a": 4.647, "c": 22.73}, "sites": [["Mg", "6c", 0, 0, 0.1279], ["Mg", "6c", 0, 0, 0.3785], ["Sn", "3a", 0, 0, 0], ["Ge", "3b", 0, 0, 0.5]], "relaxed_in": "r²SCAN", "starting_structure": "a calculated one from the Alexandria database"}, "values": {"sites": {"Sn": {"isomer_shift_mm_per_s": 1.7, "quadrupole_splitting_mm_per_s": -0.3, "Vzz_1e21_V_per_m2": 3.58, "asymmetry": 0, "Vzz_axis": "along c (towards a neighbouring Mg)"}}}, "ground_state": {"method": "r²SCAN", "program": "dft", "energy_above_hull_meV_per_atom": 18, "magnetic_order": "none"}, "notes_on_the_results": {"notes": ["By Löwdin's projections, Sn's valence shell holds 1.69 s and 4.75 p electrons, of which the p orbital along the axis of Vzz holds 1.56 electrons, and the two across it 1.59 each on average. These counts move charge from anions to cations, so they compare only between sites with like neighbours, and to about 0.03 electron. In our tests an imbalance of under 0.2 electron followed the gradient poorly. In a few test crystals an s electron was worth about +3.6 mm/s of shift, and a p electron −0.4.", "The remaining notes are on the crystal's structure and ground state.", "In r²SCAN, a gap as narrow as this crystal's is often half the real one, or less."]}, "run_times": {"this_property": ["r²SCAN single point with electric field gradients (6 atoms, 256 k-points): 6 s on 4 vCPUs (AMD EPYC).", "r²SCAN single point (6 atoms, 256 k-points): 6 s on 4 vCPUs (AMD EPYC).", "Together these used 48 vCPU-seconds."]}}